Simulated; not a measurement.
{"formula": "Cu4PtO5", "space_group": "P2/m", "property": "orbital make-up of the electronic states", "method": {"name": "r²SCAN+U (U = 3 eV on Cu), with Löwdin's projections of the states", "program": "our DFT code", "known_error": "In our tests on eleven compounds of Cr to Ni, VASP's U, which acts on other orbitals than our DFT code's, gave the d states 1 to 9 points more of the valence edge, in one made the lowest empty state another band's, and moved the d states' centre up by up to 0.4 eV and the anion's p down by up to 0.6 in the five where those were compared, while another choice of orbitals often changes a share by 10 to 60% of itself."}, "notes": ["Our DFT code projects the states on free atoms' orbitals, made orthogonal by Löwdin's method, and our own script averages over energy, so counts and shares are approximate.", "A shell's centre is the mean energy of the middle 80% of its filled states, over all its element's atoms, and its marks are the means around their 10% and 90% points. Its count includes its share of the bonds, so a formally empty shell has one too.", "What a shell has below the lowest energy that is counted, as in the 2s bands of N, O and F, is left out, so its count can be short.", "Energies are from the Fermi level, and states are counted down to −12 eV. A shell may have gaps between its marks, so its centre is a mean and needn't be a level. Weight in a distant band can pull a mark far out, and the centre too.", "The U lowers the filled states of the shell that it acts on and raises the empty ones, so these figures depend on its size.", "Densities of states are of both spins, and are converged to about 5%, except beside narrow peaks and in dips. Those at the Fermi level are averaged over about 0.1 eV, so beside a steep edge they take in its tail.", "The rest of the states lies in shells that aren't named, such as most elements' outer s, or in no orbital, as between the atoms. Most metals' empty p shells aren't projected on, so their neighbours' counts and shares take in part of that weight.", "These states are calculated without spin–orbit coupling, which would split Pt 5d.", "The remaining notes are on the crystal's structure and ground state.", "r²SCAN+U can choose the wrong magnetic order, or give one to a crystal that really has none."], "caution": "The crystal's structure or ground state is in some doubt; see the notes after the results.", "values": {"filled_shells": {"Cu 3d": {"electrons_per_atom": 9.3, "centre_eV": -5.01, "lower_mark_eV": -7.3, "upper_mark_eV": -3.3}, "Pt 5d": {"electrons_per_atom": 8.2, "centre_eV": -3.59, "lower_mark_eV": -7.5, "upper_mark_eV": -1.4}, "O 2p": {"electrons_per_atom": 5.1, "centre_eV": -5.39, "lower_mark_eV": -8.0, "upper_mark_eV": -2.2}}, "states_at_the_fermi_level_per_eV_per_atom": 0.3, "mean_states_per_eV_per_atom_in_ranges_from_the_fermi_level": {"−1.5 to 0 eV": 0.17, "−0.3 to 0 eV": 0.12, "0 to 0.3 eV": 0.35, "0 to 1.5 eV": 0.27}, "shares_at_the_fermi_level_percent": {"Cu 3d": 57, "O 2p": 24, "Pt 5d": 10, "the rest": 9}, "states_at_the_fermi_level_per_eV_per_atom_of_its_element": {"Cu 3d": 0.43, "Pt 5d": 0.3, "O 2p": 0.15}}, "structure": {"cell": {"a": 6.008, "b": 2.889, "c": 13.047, "beta": 96.24}, "sites": [["Cu", "1a", 0, 0, 0], ["Cu", "1e", 0.5, 0.5, 0], ["Cu", "2m", 0.2017, 0, 0.797], ["Cu", "2m", 0.4007, 0, 0.5975], ["Cu", "2n", 0.0962, 0.5, 0.404], ["Pt", "2n", 0.2987, 0.5, 0.2025], ["O", "2n", 0.005, 0.5, 0.7445], ["O", "2n", 0.199, 0.5, 0.0496], ["O", "2n", 0.2007, 0.5, 0.5501], ["O", "2n", 0.3968, 0.5, 0.8498], ["O", "2n", 0.3956, 0.5, 0.3559]], "relaxed_in": "r²SCAN+U (U = 3 eV on Cu)", "starting_structure": "a calculated one from the Alexandria database"}, "ground_state": {"method": "r²SCAN+U", "program": "our DFT code", "energy_above_hull_meV_per_atom": 19, "magnetic_order": "antiferromagnetic", "kind_of_order_is_decided_in_this_method": false}, "notes_on_the_results": {"notes": ["Within 1.5 eV of the Fermi level the density of states, per eV and atom and averaged over about 0.1 eV, is highest (0.52) at +0.40 eV. It stays above half of that from −0.08 to +0.88 eV. Within 1.5 eV of the Fermi level it is lowest (0.010) at +1.25 eV.", "The remaining notes are on the crystal's structure and ground state.", "The magnetic order is undecided, since the lowest states are too close to rank with confidence.", "In its magnetic order, a distortion strains the crystal by up to 0.5% and shifts atoms by up to 0.04 Å, which is averaged out in the structure that is given.", "The electrons with a U may settle in several states, and this is the lowest that a search found in this cell.", "The crystal comes out as a metal with its U, which suits insulators: a U favours moments, and an order of charges or orbitals that would open a gap can be missed."]}, "run_times": {"this_property": ["Our DFT code, r²SCAN+U single point with density of states (40 atoms, 126 k-points, 715-point k-mesh for the density of states, spin-polarised): 16 min on 16 vCPUs (AMD EPYC)."]}}